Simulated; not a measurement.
{"fragment": "NH3", "formula": "H3N", "face": "IrAl(110)", "about": "Part of a network of reactions for the thermal atomic layer deposition of IrAl on itself. The slab was cut from the crystal at rev-vdW-DF2's lattice (a = 3.006 Å), and is 6.5 Å thick, with its lowest 50% of atoms held and Al and Ir outermost. In rev-vdW-DF2 it had the lowest surface energy, by only 1 to 3%, of 8 endings of 5 low-index faces that aren't polar, each in its smallest cell, at chemical potentials midway between those of the film's equilibria with its two neighbouring solids. In rev-vdW-DF2's tests of this slab with Cl, CO and an adatom, a finer k-mesh than the energies' moved an energy of adsorption by up to 0.04 eV (2.2%), a wider cell (where the site was the same) by 0.02 eV (1.0%), and more held layers by 0.08 eV (4.1%), where the percentages are of those energies' mean size.", "method": "Plane-wave PAW DFT. rev-vdW-DF2 made the structures and vibrations, from starts that learned potentials proposed, and r²SCAN+rVV10, optB88-vdW and RPBE are single points on those structures. optB88-vdW is close kin to rev-vdW-DF2, so their agreement shows little, and RPBE has no dispersion, so it binds large fragments too weakly. A star marks what is adsorbed. Each fragment is alone in its cell on a clean face, where a film that grows is crowded and rough. Energies are electronic, with no zero-point energy unless they say so. The slab is Al32Ir32, with its lowest 32 atoms held, in a cell of 1.02 nm² by 22.5 Å, with a dipole correction. Its k-mesh is 2×2 shifted for structures and 3×3 for energies, which are extrapolated from a Gaussian smearing of 0.2 eV. Each energy had a search for lower electronic states. rev-vdW-DF2's also tested for a magnet, and the other methods have spin only where it found one. Free molecules and solids were relaxed in rev-vdW-DF2 too, in cells and meshes of their own, and each method has one cutoff for them and the slab. Atoms count as bonded within 1.22 times the sum of their covalent radii plus 0.1 Å, and hollows of different stacking aren't told apart. Wavenumbers are with the slab held still, so by the reduced mass the stretch of a bond to one of its atoms is too low, by up to about half where that atom is much the lighter.", "search": "The learned potential PET-MAD relaxed 32 starts, which were made by docking it at random sites. It then tried 16 changes to the lowest. Another learned potential relaxed 96 more starts. DFT relaxed 2 of the proposed structures.", "known_errors": ["Against 9 binding energies of H, O and small molecules on Ru, Rh and Ir, derived from measurements, the mean absolute error was 0.33 eV (29% of the mean size) in rev-vdW-DF2, 0.49 (43%) in r²SCAN+rVV10, 0.33 (29%) in optB88-vdW and 0.29 (25%) in RPBE. In rev-vdW-DF2, all of them were too strong. RPBE's error is mostly that of NH₃ and two alkanes, which it binds too weakly or not at all. In rev-vdW-DF2, 7 differences between them of over 0.2 eV (0.61 on average) were 25% off, and 100% had the right sign. So rev-vdW-DF2 missed our pass mark (0.2 eV and 25%, with differences under 50% off and 85% right in sign). Trends between faces are barely tested. No measured case had a halogen, a precursor or a large ligand, or was on Mo or a compound.", "A random 75 early fragments were searched again, about three times as hard and from another seed. In rev-vdW-DF2 that found a state over 0.1 eV lower (3% of a mean formation energy) in 6 of them, by at most 0.8 eV. The larger ones among them had had about 50 to 65 starts on PET-MAD, where later ones have 112."], "adsorption_energy_eV": {"reaction": "NH3(g) → NH3*", "rev-vdW-DF2": -0.94, "r²SCAN+rVV10": -1.1, "optB88-vdW": -0.89, "RPBE": -0.49, "range": "0.61 eV, 71% of their mean size (0.21 eV without RPBE)", "signs": "agree"}, "desorption": {"about": "Whole, by detailed balance with an ideal gas, assuming that every collision sticks with no barrier, on 15 sites a nm². It may react sooner. The adsorbate's atoms vibrate harmonically on a rigid slab, with imaginary modes and those under 50 cm⁻¹ raised to that, which understates the entropy of what is loosely bound.", "°C": [200, 300, 400], "rev-vdW-DF2_zero_point_change_on_adsorbing_eV": 0.12, "free_energy_of_adsorption_at_10_Pa_eV": {"rev-vdW-DF2": [0.21, 0.43, 0.65], "r²SCAN+rVV10": [0.04, 0.26, 0.48], "optB88-vdW": [0.26, 0.48, 0.69], "RPBE": [0.66, 0.88, 1.1]}, "log10_rate_constant_per_s": {"rev-vdW-DF2": [6.6, 8.1, 9.1], "r²SCAN+rVV10": [4.8, 6.6, 7.8], "optB88-vdW": [7.1, 8.5, 9.4], "RPBE": [11.4, 12.0, 12.4], "range": [6.6, 5.4, 4.6], "range_without_RPBE": [2.3, 1.9, 1.6]}}, "in_rev-vdW-DF2": {"bonded": "N to 1 Ir", "bonds_to_the_slab_Å": {"N1–Ir(s)": [2.21]}, "own_bonds_Å": {"N1–H2": 1.02, "N1–H3": 1.02, "N1–H4": 1.02}, "bader_charge_e": 0.17, "bader_charges_e": {"N1": -0.98, "H2": 0.39, "H3": 0.39, "H4": 0.38}, "work_function_eV": {"clean": 5.22, "with_it": 4.29}, "d_band_centre_of_the_bonded_atoms_when_clean_eV": -1.69, "largest_move_of_a_slab_atom_Å": 0.13, "wavenumbers_cm-1": "38 112 144 346 655 659 1189 1584 1603 3328 3425 3442", "poses_and_their_eV_above_it_on_the_structures_mesh": [["N to 1 Al", -0.04], ["N to 1 Ir", 0.0]], "structure_Å": "N1 0.00 0.00 2.10; H2 0.02 -0.94 2.50; H3 0.80 0.53 2.44; H4 -0.85 0.46 2.44; Ir(s) 0.07 -0.09 -0.11"}, "run_times": ["a search for a fragment's poses with the learned potential PET-MAD (68 atoms): 61 s on 16 vCPUs (AMD EPYC).", "relaxations with a learned potential, and not DFT (68 atoms): 6 s on one shared H100.", "rev-vdW-DF2 relaxation of a slab, 3 runs (64 to 68 atoms): 18 to 99 s each on 16 vCPUs (AMD EPYC).", "rev-vdW-DF2 single point on a slab, with a search for lower electronic states, 4 runs (64 to 68 atoms): 18 to 403 s each on 16 vCPUs (AMD EPYC, Intel Xeon).", "r²SCAN+rVV10 single point on a slab, with a search for lower electronic states, 2 runs (64 to 68 atoms): 67 to 262 s each on 16 vCPUs (AMD EPYC, Intel Xeon).", "optB88-vdW single point on a slab, with a search for lower electronic states, 2 runs (64 to 68 atoms): 24 to 31 s each on 16 vCPUs (AMD EPYC).", "RPBE single point on a slab, with a search for lower electronic states, 2 runs (64 to 68 atoms): 18 to 26 s each on 16 vCPUs (AMD EPYC).", "rev-vdW-DF2 force constants of an adsorbate by finite differences in the DFT code (68 atoms): 306 s on 16 vCPUs (AMD EPYC)."]}